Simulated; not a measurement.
{"formula": "RhPt8", "space_group": "I4/mmm", "property": "electric field gradients and quadrupole couplings", "method": {"name": "r²SCAN", "program": "dft", "known_error": "In our tests on 74 crystals, none a known magnet or with a U, 83 quadrupole couplings lay typically 10% from the measured ones, but small ones can be far off, and in four salts with nearly degenerate d orbitals Fe's Mössbauer splittings were mostly 1.6 to 3 times too large."}, "notes": ["Spin–orbit coupling is left out, which can move the gradients at and beside Pt. In our tests it moved some heavy elements' by next to nothing, and Bi's in Bi₂Se₃ by over half.", "The gradients are those of the magnetic state, whose order, uneven filling of the orbitals or slight distortion can give a site a gradient or an asymmetry that the structure's symmetry forbids.", "The remaining notes are on the crystal's structure and ground state.", "r²SCAN can give a metal moments that are too large, or that the real one lacks, and can choose the wrong order."], "caution": "Some of these results are doubtful; see the notes after them.", "values": {"sites": null}, "structure": {"cell": {"a": 8.348, "c": 3.93}, "sites": [["Rh", "2a", 0, 0, 0], ["Pt", "8h", 0.3352, 0.3352, 0], ["Pt", "8i", 0.3313, 0, 0]], "relaxed_in": "r²SCAN", "starting_structure": "a calculated one from the Alexandria database"}, "ground_state": {"method": "r²SCAN", "program": "dft", "energy_above_hull_meV_per_atom": 0, "magnetic_order": "ferromagnetic"}, "notes_on_the_results": {"notes": ["The gradients are for atoms at rest. Vzz is the tensor's principal value of largest size, in 10²¹ V/m², and η its asymmetry. A site's number counts its element's sites in the structure's order. None is given as a value, since a gradient at Pt didn't settle.", "At Pt1, Vzz = −0.22 at right angles to c and η = 0.49. A coarser mesh of k-points changes it by 14%.", "The gradient at Pt2 didn't settle, since its Vzz of about +0.24 changes by 0.11 on a coarser mesh of k-points.", "By Löwdin's projections, Pt1's d orbitals hold 8.92 electrons, and dxy + dx²−y² − (dxz + dyz)/2 − dz² is +0.02, with z along the axis of Vzz. These counts move charge from anions to cations, so they compare only between sites with like neighbours, and to about 0.03 electron. A positive imbalance makes Vzz more positive, but uneven p orbitals, which aren't counted, often outweigh it.", "Vzz at other sites: Rh +0.62.", "At another element's site that isn't called unsure, a coarser mesh of k-points may change the gradient by up to a quarter, or by 0.04 × 10²¹ V/m² where it is small.", "The remaining notes are on the crystal's structure and ground state.", "The ground state leaves out spin–orbit coupling, which is strong on Rh, and can change or remove the moments, and with them the order and any gap."]}, "run_times": {"this_property": ["r²SCAN single point with electric field gradients, 2 runs (9 atoms, spin-polarised, 800 eV cutoff): 72 s (1,440 k-points) and 2.4 min (3,000 k-points) on 16 vCPUs (AMD EPYC).", "r²SCAN single point (9 atoms, 648 k-points, spin-polarised): 58 s on 4 vCPUs (AMD EPYC).", "Together these used 62 vCPU-minutes."]}}